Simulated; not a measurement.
{"formula": "KHCO3", "space_group": "P2_1/c", "property": "Seebeck coefficient against doping and temperature", "of": {"carriers": "electrons"}, "method": {"name": "Boltzmann equation at a constant relaxation time, on r²SCAN's bands with spin–orbit coupling and without rVV10", "program": "The DFT code and BoltzTraP2 26.3.1", "known_error": "In our only tests with gaps over 1 eV in r²SCAN, on three oxides and TiCoSb, whose gaps reach 2.2 eV, it fell short of all 14 measured coefficients, typically by a third. Our checks add no k-points between the lines that a note describes, so a value can occasionally be off by several times what they show, above all where many bands cross near an edge, as in a supercell."}, "notes": ["Each mass is that of one parabolic band with as many electrons and the same conductivity or Seebeck coefficient.", "The values without an axis are for grains of all orientations side by side. In so low a symmetry the axes are the conductivity's principal ones, which are found anew at each doping and temperature.", "While one sign of carrier conducts, the coefficient depends on how the relaxation time changes with energy, and not on its length. The second set of values has scattering in proportion to the density of states, which in doped crystals missed measurements by more, nearly always falling short, and sometimes had the wrong sign.", "Doping only moves the Fermi level in the static crystal's bands, which is crude at 10²¹ per cm³. Phonon drag and polarons are left out, and whether the crystal can be so doped or so heated isn't calculated.", "The remaining notes are on the crystal's structure and ground state.", "The gap in r²SCAN+rVV10 is typically 20 to 30% too narrow, by our tests."], "caution": "Some of these results are doubtful; see the notes after them.", "structure": {"cell": {"a": 3.62, "b": 5.572, "c": 14.984, "beta": 105.48}, "sites": [["K", "4e", 0.0364, 0.0363, 0.166], ["H", "4e", 0.4818, 0.6948, 0.014], ["C", "4e", 0.3761, 0.5266, 0.1182], ["O", "4e", 0.2816, 0.5473, 0.1923], ["O", "4e", 0.4213, 0.7328, 0.0748], ["O", "4e", 0.4321, 0.1703, 0.5816]], "relaxed_in": "r²SCAN+rVV10", "starting_structure": "a measured one, of the deuterated compound, from the Crystallography Open Database"}, "values": {"net_doping_per_cm3": [1e+18, 1e+19, 1e+20, 1e+21], "seebeck_coefficient_microvolt_per_K": {"300 K": [-489, -294, -120, -35], "600 K": [-586, -389, -202, -85], "900 K": [-663, -465, -275, -131]}, "seebeck_coefficient_with_scattering_by_density_of_states_microvolt_per_K": {"300 K": [-439, -244, -75, 51], "600 K": [-522, -324, -134, 21], "900 K": [-580, -382, -188, -19]}, "seebeck_coefficient_by_axis_microvolt_per_K": {"best conducting": {"300 K": [-490, -295, -123, -36], "600 K": [-589, -392, -205, -73], "900 K": [-658, -460, -268, -110]}, "second": {"300 K": [-485, -289, -112, -72], "600 K": [-563, -366, -174, -136], "900 K": [-633, -435, -250, -183]}, "third": {"300 K": [-498, -303, -134, 30], "600 K": [-630, -433, -251, -27], "900 K": [-719, -521, -322, -81]}}, "conductivity_over_relaxation_time_1e18_per_ohm_m_s": {"300 K": [0.03, 0.3, 2.8, 12], "600 K": [0.024, 0.23, 2.2, 12], "900 K": [0.017, 0.17, 1.6, 10]}, "conductivity_over_relaxation_time_by_axis_1e18_per_ohm_m_s": {"best conducting": {"300 K": [0.039, 0.39, 3.6, 19], "600 K": [0.031, 0.31, 2.9, 16], "900 K": [0.022, 0.22, 2.1, 13]}, "second": {"300 K": [0.038, 0.38, 3.4, 12], "600 K": [0.027, 0.27, 2.4, 12], "900 K": [0.017, 0.17, 1.5, 11]}, "third": {"300 K": [0.013, 0.13, 1.3, 7.0], "600 K": [0.012, 0.12, 1.2, 7.1], "900 K": [0.011, 0.11, 1.1, 6.4]}}, "fermi_level_above_the_conduction_band_bottom_eV": {"300 K": [-0.08, -0.02, 0.07, 0.24], "600 K": [-0.23, -0.11, 0.03, 0.22], "900 K": [-0.41, -0.23, -0.05, 0.18]}, "conductivity_mass_in_electron_masses": {"300 K": [0.94, 0.94, 1.0, 2.3], "600 K": [1.2, 1.2, 1.3, 2.4], "900 K": [1.7, 1.7, 1.8, 2.7]}, "seebeck_mass_in_electron_masses": {"300 K": [0.97, 0.97, 0.97, 1.2], "600 K": [1.0, 1.0, 1.1, 1.5], "900 K": [1.2, 1.2, 1.3, 1.7]}, "highest_power_factor_over_relaxation_time_1e10_W_per_m_K2_s": {"300 K": 4.1, "600 K": 9.3, "900 K": 18}, "doping_at_that_power_factor_per_cm3": {"300 K": 7e+19, "600 K": 2e+20, "900 K": 1e+21}, "seebeck_coefficient_at_that_power_factor_microvolt_per_K": {"300 K": -148, "600 K": -154, "900 K": -131}, "gap_of_these_bands_eV": 5.97}, "ground_state": {"method": "r²SCAN+rVV10", "program": "dft", "energy_above_hull_meV_per_atom": 0, "magnetic_order": "none"}, "notes_on_the_results": {"notes": ["The bands have a gap of 5.97 eV, against a gap of 5.97 eV without spin–orbit coupling. Without spin–orbit coupling the ground state has a narrower gap, of 5.86 eV, but these bands' own was kept.", "The sums count the calculated bands' states within 1.2 eV of the band edges, with BoltzTraP2's limit on the Fermi function's argument (fd._FD_XMAX) set to 60. For the second set, our script finds the mean squared velocity at each energy in bins of 0.005 meV, on up to eight randomly shifted k-meshes.", "BoltzTraP2 interpolated the bands from 618 k-points that symmetry leaves distinct, and misses further points near the edges by about 1 meV. The crystal's lattice planes lie up to 14.4 Å apart, so each k-point near a band edge was put on a line of 16 across the zone, at right angles to those planes. As a check, the sums were repeated with lines of half as many, and with a Fourier series that is smoother from one line to the next, each time with other random shifts. That changes the given tables of Seebeck coefficients and conductivities by 5% or less, with a coefficient's size taken as at least 86 μV/K and at most 500.", "The highest power factor is sought among the dopings of 10¹⁷ to 10²¹ per cm³ that give the coefficient the carriers' own sign, and leave the Fermi level within 0.5 eV of the gap. At 900 K it is still rising at one of those limits.", "The remaining notes are on the crystal's structure and ground state.", "Its volume ends 5% smaller than in the measured structure from which it began. The calculation leaves out thermal and zero-point expansion."]}, "run_times": {"this_property": ["r²SCAN single point (24 atoms, 30 k-points): 8 s on 4 vCPUs (AMD EPYC).", "r²SCAN single point (24 atoms, 140 k-points): 10 s on 16 vCPUs (AMD EPYC).", "r²SCAN single point with band energies (24 atoms, 30 k-points, bands at 70 k-points): 9 s on 16 vCPUs (AMD EPYC).", "r²SCAN single point with band energies (24 atoms, 30 k-points, bands at 5 k-points): 8 s on 4 vCPUs (AMD EPYC).", "r²SCAN+SOC single point with band energies, 3 runs (24 atoms, 30 k-points): from 19 s (bands at 17 k-points) to 30 s (bands at 73 k-points) on 16 vCPUs (AMD EPYC), summing to 70 s.", "r²SCAN+SOC single point with band energies, 3 runs (24 atoms, 30 k-points): from 54 s to 2.6 min (both of those: bands at 172 k-points) on 16 vCPUs (Intel Xeon), summing to 6.1 min.", "BoltzTraP2, band interpolation and Boltzmann transport, 3 runs (24 atoms, 14 bands): from 29 s (314 irreducible k-points) to 43 s (618 irreducible k-points) on 4 vCPUs (AMD EPYC), summing to 1.9 min.", "Together these used 2.2 vCPU-hours."]}}